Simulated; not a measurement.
{"series": "Wet etching by NH₃, with 3 further water molecules: Si–H, with H or SiH₃ on the centre", "what_changes": "the number of SiH₃ groups on the centre", "about": "These values are gathered from the members' own records, and the series may have further members that aren't given here. A pair of members is compared in the methods that have both. The methods disagree on it if two put it in opposite orders, each by more than any stated margin, and it's otherwise too close to tell if one is within that margin. Signs are counted likewise. A percentage is null where the mean size is within the margin. Agreement between methods doesn't show that they're right.", "quantities": [{"quantity": "the free-energy barrier at 25 °C, in kJ/mol, as the largest rise from the separate reactants, their complex or an intermediate", "methods_and_checks": ["Each cluster is a free molecule, whose name gives the bond that breaks after a dash, or as atoms 1 and 2 of its SMILES, and one step's rate isn't a film's etch rate. The functionals' values are def2-TZVPD single points by PySCF 2.15.1, in SMD water unless another continuum is named, on B3LYP-D4's structures, which a learned potential proposed, and with B3LYP-D4's vibrations. Any CCSD(T) is Psi4 1.11's DLPNO, with MP2's correction to the basis limit and ωB97M-V's solvation. The separate reactants are the cluster alone, and the etchant with its waters, each at 1 mol/L but for water, which is pure. Every method's barrier is along the path whose top is the lowest found by ωB97M-V, though it may start from a minimum beside that path, and every method's highest free energy is on that same path, which needn't be the lowest by the other methods. These calculations missed their check against measurements. ωB97M-V's barriers are 13 kJ/mol (17%) off on average for molecules in water, and order 49 of 53 clearly different pairs rightly, but its differences are about as far off as the measured ones are large. Against films' etch rates it's 27 kJ/mol (30%) off for Si, Ge and their compounds, and 44 (54%) too low for metals' oxides. It orders only 24 of 35 clear pairs of films rightly, and wrongly makes nitride faster than silica in dilute HF, and Ge slower than Si in H₂O₂."], "members": [{"member": "SiH(SiH₃)₂–H", "note": "Direct. Its record lists a doubt.", "ωB97M-V": 163.2, "PBE0-D3(BJ)": 155.5, "r²SCAN-D4": 154.6, "LC-ωPBE-D3(BJ)": 162.8, "CCSD(T)": 178.3, "ωB97M-V in C-PCM": 167.4}, {"member": "Si(SiH₃)₃–H", "note": "Direct.", "ωB97M-V": 161.5, "PBE0-D3(BJ)": 153.8, "r²SCAN-D4": 157.7, "LC-ωPBE-D3(BJ)": 159.7, "CCSD(T)": 175.5, "ωB97M-V in C-PCM": 172.4}], "agreement": {"margin": 4.0, "all methods": {"on_each_member's_sign": {"agree": 2, "disagree": 0}, "on_each_pair's_order": {"agree": 0, "disagree": 0, "too_close_to_tell": 1}}, "PBE0-D3(BJ) against ωB97M-V": {"on_each_member's_sign": {"agree": 2, "disagree": 0}, "on_each_pair's_order": {"agree": 0, "disagree": 0, "too_close_to_tell": 1}, "mean_difference": -7.7, "mean_absolute_difference_as_percent_of_the_mean_size": 4.7, "mean_absolute_difference_in_changes_between_members_as_percent_of_their_mean_size": null}, "r²SCAN-D4 against ωB97M-V": {"on_each_member's_sign": {"agree": 2, "disagree": 0}, "on_each_pair's_order": {"agree": 0, "disagree": 0, "too_close_to_tell": 1}, "mean_difference": -6.2, "mean_absolute_difference_as_percent_of_the_mean_size": 3.8, "mean_absolute_difference_in_changes_between_members_as_percent_of_their_mean_size": null}, "LC-ωPBE-D3(BJ) against ωB97M-V": {"on_each_member's_sign": {"agree": 2, "disagree": 0}, "on_each_pair's_order": {"agree": 0, "disagree": 0, "too_close_to_tell": 1}, "mean_difference": -1.1, "mean_absolute_difference_as_percent_of_the_mean_size": 0.7, "mean_absolute_difference_in_changes_between_members_as_percent_of_their_mean_size": null}, "CCSD(T) against ωB97M-V": {"on_each_member's_sign": {"agree": 2, "disagree": 0}, "on_each_pair's_order": {"agree": 0, "disagree": 0, "too_close_to_tell": 1}, "mean_difference": 14.6, "mean_absolute_difference_as_percent_of_the_mean_size": 9.0, "mean_absolute_difference_in_changes_between_members_as_percent_of_their_mean_size": null}, "ωB97M-V in C-PCM against ωB97M-V": {"on_each_member's_sign": {"agree": 2, "disagree": 0}, "on_each_pair's_order": {"agree": 0, "disagree": 0, "too_close_to_tell": 1}, "mean_difference": 7.55, "mean_absolute_difference_as_percent_of_the_mean_size": 4.7, "mean_absolute_difference_in_changes_between_members_as_percent_of_their_mean_size": null}}}, {"quantity": "the path's highest free energy above the separate reactants at 25 °C, in kJ/mol", "methods_and_checks": ["Each cluster is a free molecule, whose name gives the bond that breaks after a dash, or as atoms 1 and 2 of its SMILES, and one step's rate isn't a film's etch rate. The functionals' values are def2-TZVPD single points by PySCF 2.15.1, in SMD water unless another continuum is named, on B3LYP-D4's structures, which a learned potential proposed, and with B3LYP-D4's vibrations. Any CCSD(T) is Psi4 1.11's DLPNO, with MP2's correction to the basis limit and ωB97M-V's solvation. The separate reactants are the cluster alone, and the etchant with its waters, each at 1 mol/L but for water, which is pure. Every method's barrier is along the path whose top is the lowest found by ωB97M-V, though it may start from a minimum beside that path, and every method's highest free energy is on that same path, which needn't be the lowest by the other methods. These calculations missed their check against measurements. ωB97M-V's barriers are 13 kJ/mol (17%) off on average for molecules in water, and order 49 of 53 clearly different pairs rightly, but its differences are about as far off as the measured ones are large. Against films' etch rates it's 27 kJ/mol (30%) off for Si, Ge and their compounds, and 44 (54%) too low for metals' oxides. It orders only 24 of 35 clear pairs of films rightly, and wrongly makes nitride faster than silica in dilute HF, and Ge slower than Si in H₂O₂."], "members": [{"member": "SiH(SiH₃)₂–H", "ωB97M-V": 163.2, "PBE0-D3(BJ)": 155.5, "r²SCAN-D4": 154.6, "LC-ωPBE-D3(BJ)": 162.8, "CCSD(T)": 178.3, "ωB97M-V in C-PCM": 167.4}, {"member": "Si(SiH₃)₃–H", "ωB97M-V": 161.5, "PBE0-D3(BJ)": 153.8, "r²SCAN-D4": 157.7, "LC-ωPBE-D3(BJ)": 159.7, "CCSD(T)": 175.5, "ωB97M-V in C-PCM": 172.4}], "agreement": {"margin": 4.0, "all methods": {"on_each_member's_sign": {"agree": 2, "disagree": 0}, "on_each_pair's_order": {"agree": 0, "disagree": 0, "too_close_to_tell": 1}}, "PBE0-D3(BJ) against ωB97M-V": {"on_each_member's_sign": {"agree": 2, "disagree": 0}, "on_each_pair's_order": {"agree": 0, "disagree": 0, "too_close_to_tell": 1}, "mean_difference": -7.7, "mean_absolute_difference_as_percent_of_the_mean_size": 4.7, "mean_absolute_difference_in_changes_between_members_as_percent_of_their_mean_size": null}, "r²SCAN-D4 against ωB97M-V": {"on_each_member's_sign": {"agree": 2, "disagree": 0}, "on_each_pair's_order": {"agree": 0, "disagree": 0, "too_close_to_tell": 1}, "mean_difference": -6.2, "mean_absolute_difference_as_percent_of_the_mean_size": 3.8, "mean_absolute_difference_in_changes_between_members_as_percent_of_their_mean_size": null}, "LC-ωPBE-D3(BJ) against ωB97M-V": {"on_each_member's_sign": {"agree": 2, "disagree": 0}, "on_each_pair's_order": {"agree": 0, "disagree": 0, "too_close_to_tell": 1}, "mean_difference": -1.1, "mean_absolute_difference_as_percent_of_the_mean_size": 0.7, "mean_absolute_difference_in_changes_between_members_as_percent_of_their_mean_size": null}, "CCSD(T) against ωB97M-V": {"on_each_member's_sign": {"agree": 2, "disagree": 0}, "on_each_pair's_order": {"agree": 0, "disagree": 0, "too_close_to_tell": 1}, "mean_difference": 14.6, "mean_absolute_difference_as_percent_of_the_mean_size": 9.0, "mean_absolute_difference_in_changes_between_members_as_percent_of_their_mean_size": null}, "ωB97M-V in C-PCM against ωB97M-V": {"on_each_member's_sign": {"agree": 2, "disagree": 0}, "on_each_pair's_order": {"agree": 0, "disagree": 0, "too_close_to_tell": 1}, "mean_difference": 7.55, "mean_absolute_difference_as_percent_of_the_mean_size": 4.7, "mean_absolute_difference_in_changes_between_members_as_percent_of_their_mean_size": null}}}, {"quantity": "the free energy of the whole reaction with the neutral reagent, between separate molecules with no explicit water at 25 °C, in kJ/mol", "methods_and_checks": ["Each cluster is a free molecule, whose name gives the bond that breaks after a dash, or as atoms 1 and 2 of its SMILES, and one step's rate isn't a film's etch rate. The functionals' values are def2-TZVPD single points by PySCF 2.15.1, in SMD water unless another continuum is named, on B3LYP-D4's structures, which a learned potential proposed, and with B3LYP-D4's vibrations. Any CCSD(T) is Psi4 1.11's DLPNO, with MP2's correction to the basis limit and ωB97M-V's solvation. The separate reactants are the cluster alone, and the etchant with its waters, each at 1 mol/L but for water, which is pure.", "Against eight measured equilibria, ωB97M-V's net reactions are 28 kJ/mol (109%) too favourable for the four in which HF replaces a borate's OH, and 6 (47%) off on average for the rest."], "members": [{"member": "SiH(SiH₃)₂–H", "ωB97M-V": -5.5, "PBE0-D3(BJ)": -1.1, "r²SCAN-D4": -6.9, "LC-ωPBE-D3(BJ)": -5.1, "CCSD(T)": -4.2, "ωB97M-V in C-PCM": -7.8}, {"member": "Si(SiH₃)₃–H", "ωB97M-V": 0.7, "PBE0-D3(BJ)": 4.0, "r²SCAN-D4": -1.9, "LC-ωPBE-D3(BJ)": 1.0, "CCSD(T)": 2.4, "ωB97M-V in C-PCM": -1.6}], "agreement": {"margin": 4.0, "all methods": {"on_each_member's_sign": {"agree": 0, "disagree": 0, "too_close_to_tell": 2}, "on_each_pair's_order": {"agree": 1, "disagree": 0}}, "PBE0-D3(BJ) against ωB97M-V": {"on_each_member's_sign": {"agree": 0, "disagree": 0, "too_close_to_tell": 2}, "on_each_pair's_order": {"agree": 1, "disagree": 0}, "mean_difference": 3.85, "mean_absolute_difference_as_percent_of_the_mean_size": null, "mean_absolute_difference_in_changes_between_members_as_percent_of_their_mean_size": 17.7}, "r²SCAN-D4 against ωB97M-V": {"on_each_member's_sign": {"agree": 1, "disagree": 0, "too_close_to_tell": 1}, "on_each_pair's_order": {"agree": 1, "disagree": 0}, "mean_difference": -2.0, "mean_absolute_difference_as_percent_of_the_mean_size": null, "mean_absolute_difference_in_changes_between_members_as_percent_of_their_mean_size": 19.4}, "LC-ωPBE-D3(BJ) against ωB97M-V": {"on_each_member's_sign": {"agree": 1, "disagree": 0, "too_close_to_tell": 1}, "on_each_pair's_order": {"agree": 1, "disagree": 0}, "mean_difference": 0.35, "mean_absolute_difference_as_percent_of_the_mean_size": null, "mean_absolute_difference_in_changes_between_members_as_percent_of_their_mean_size": 1.6}, "CCSD(T) against ωB97M-V": {"on_each_member's_sign": {"agree": 1, "disagree": 0, "too_close_to_tell": 1}, "on_each_pair's_order": {"agree": 1, "disagree": 0}, "mean_difference": 1.5, "mean_absolute_difference_as_percent_of_the_mean_size": null, "mean_absolute_difference_in_changes_between_members_as_percent_of_their_mean_size": 6.5}, "ωB97M-V in C-PCM against ωB97M-V": {"on_each_member's_sign": {"agree": 1, "disagree": 0, "too_close_to_tell": 1}, "on_each_pair's_order": {"agree": 1, "disagree": 0}, "mean_difference": -2.3, "mean_absolute_difference_as_percent_of_the_mean_size": null, "mean_absolute_difference_in_changes_between_members_as_percent_of_their_mean_size": 0.0}}}]}